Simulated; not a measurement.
{"formula": "LiMnBr4", "space_group": "P-1", "property": "magnetic ground state among collinear orders", "method": {"name": "r²SCAN+U+rVV10 (U = 1.7 eV on Mn)", "program": "dft", "known_error": "On oxides and halides with a U in our tests, it told rightly whether a magnet has a net moment or is an antiferromagnet in 158 of 184, missed measured ordered moments by 0.3 μB on average, and gave an order to 10 of 11 that really have none. Its competing phases and elements may have used any of our builds. Put on one zero, their energies agreed within 0.13 meV per atom in nine of ten, but about one magnetic run in fifty ended in another state."}, "notes": ["The moments are spins alone, and a site's is that within a sphere whose radius is about 0.4 of its atom's shortest bond.", "A label such as Br1 counts that element's sites, in the structure's order.", "In our tests on five chlorides and bromides, the gap in r²SCAN with a U was up to 1.5 eV too narrow."], "caution": "Some of these results are doubtful; see the notes after them.", "values": {"magnetic_order": "antiferromagnetic", "kind_of_order_is_decided_in_this_method": true, "net_moment_μB_per_formula_unit": 0.0, "site_moments_μB": {"Mn": [3.99, -3.99], "Br1": [0.09, -0.09], "Br2": [0.07, -0.07]}, "list_of_orders": [{"order": "spins opposed in all of the Mn–Mn pairs at 3.84 Å, half at 6.42 Å and all at 6.48 Å", "energy_meV_per_magnetic_atom": -1.8}, {"order": "the ground state's order (spins opposed in all of the Mn–Mn pairs at 3.84 Å, all at 6.42 Å and all at 6.48 Å)", "energy_meV_per_magnetic_atom": -1.8}, {"order": "spins opposed in all of the Mn–Mn pairs at 3.84 Å, none at 6.42 Å and all at 6.48 Å", "energy_meV_per_magnetic_atom": -1.6}, {"order": "spins opposed in all of the Mn–Mn pairs at 3.84 Å, none at 6.42 Å and half at 6.48 Å", "energy_meV_per_magnetic_atom": -1.3}, {"order": "parallel spins", "energy_meV_per_magnetic_atom": 0}]}, "structure": {"cell": {"a": 3.835, "b": 6.486, "c": 6.409, "alpha": 101.43, "beta": 101.85, "gamma": 92.01}, "sites": [["Li", "1a", 0, 0, 0], ["Mn", "1e", 0.5, 0.5, 0], ["Br", "2i", 0.1416, 0.383, 0.2438], ["Br", "2i", 0.4052, 0.1441, 0.7637]], "relaxed_in": "r²SCAN+U+rVV10 (U = 1.7 eV on Mn)", "starting_structure": "a guess, made by putting other elements into another crystal's structure, and relaxing or resizing it with learned potentials"}, "ground_state": {"method": "r²SCAN+U+rVV10", "program": "dft", "energy_above_hull_meV_per_atom": 38}, "notes_on_the_results": {"notes": ["By their coarse meshes of k-points, the list's energies can be several meV off.", "Spins are opposed in all of the Mn–Mn pairs at 3.84 Å. The spins form alternating (1 1 −1) layers, 3.2 Å apart.", "This is the lowest state found from 15 collinear starts. The list's distances and energies, per Mn, are from rougher runs with fewer k-points, on the structure relaxed from parallel spins. With the two compared states relaxed and with the full k-points, this state lies 2.8 meV per Mn below parallel spins. The list leaves out further states, from −1.1 up.", "The electrons with a U may settle in several states, and this is the lowest that a search found in this cell."]}}